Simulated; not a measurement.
{"material": "amorphous Si₂N₂O", "defect": "interstitial Fe", "method": "These results are calculated by density functional theory, in the hybrid HSE06 unless a key names another functional. The film is modelled by 6 periodic cells, with no surface, which were chosen from 32 for a low energy, a wide gap and few dangling bonds. First the learned potential PET-MAD-S 1.6 quenched 1 from the melt at about 60 K/ps, with springs to keep hot anions from pairing; learned NEP potentials quenched 5 from the melt at about 4 K/ps and a chosen density, with springs against gas molecules, and the learned PET-MAD-S 1.6 annealed those. r²SCAN then aged each by keeping whichever of over 100 local disturbances lowered it, and r²SCAN+rVV10 relaxed it to zero stress. Plain r²SCAN then relaxed its atoms once more. Each site is a random hollow of a cell. The film only relaxes about the defect, and isn't melted or annealed with it, so an impurity that was there during growth may be bonded otherwise. The search can move the defect by a bond or more, and to another place at each charge. Our plane-wave PAW DFT code relaxed each charge at fixed volume and spin, first in r²SCAN (500 eV) from distorted starts and from the neighbouring charges' structures, and then in HSE06 (450 eV) from the best of those, at the k-point (¼, ¼, ¼), with Γ too for the band edges. Spin–orbit coupling and zero-point motion are left out. Charged cells have Kumagai and Oba's correction, and vertical levels that of Gake et al., both in our own code, with the film's dielectric constants from perturbation theory in r²SCAN, at Γ in one to three of its cells.", "known_error": "In our tests, mostly on vacancies, H and main-group guests in oxides and nitrides, a site's thermodynamic level in HSE06 moved by 0.05 eV in VASP at the same structures (root mean square), by 0.2 in a cell four times as large, and by 0.2 with 60% more starts, which moved a mean of six sites by 0.1. Most hardly moved, and a few by 1 eV or more. Those starts moved HSE06's vertical levels by 0.4 eV, and formation energies in both HSE06 and r²SCAN by 0.2, apart from two sites in Si₃N₄. Where we compared them, HSE06's gaps of such cells lay from about 1.5 eV under measured ones (SiO₂ and AlN) to about 1 over (Nb₂O₅), so whether a level near an edge is in a real film's gap isn't settled.", "check_against_measurements": "We found no measured level of an identified defect in an amorphous nitride. In HSE06, eleven vertical levels in amorphous oxides were 0.9 eV from measured absorption, photoemission and detrapping energies (root mean square), which misses our bar of 0.6, though an absorption also has the attraction that these leave out. The error in a change was 1.2 eV, against 2.1 for predicting none. HSE06's thermodynamic levels in two silicate glasses failed against redox potentials in melts: under 80% of pairs were in order, and changes were worse than predicting none. A melt compensates each charge and these cells don't, and the errors follow the defect's charge, by about 1 eV for each unit.", "definitions": "A level is the Fermi level at which two relaxed charges are equal in energy, whatever barrier lies between them. A vertical level keeps the atoms of its first charge, and has no attraction between electron and hole. Each method's edges are its own highest filled and lowest empty levels of the same cell with nothing added. They can be tail states, and they and the film's own traps can lie on the miscoordinated atoms that a fast quench leaves. U is the level at which a charge gains an electron less that at which it loses one. It is given only at sites where every carrier is on or beside the defect, and the spin on the Fe changes in both steps with no bond between anions made or broken, so its mean needn't be the difference of the mean levels. A carrier counts as spread if under about half of it lies in a sphere of 15 atoms' volume. So small a cell can't hold a shallow, hydrogen-like state. A state with no unpaired electron is spin-restricted. Each method has its own state of each charge, which is the lowest that it found, except that one with a spread carrier has to be 0.7 eV lower to count, and one with a carrier trapped elsewhere 0.5 eV. Charges that weren't tried can be lower, as the film itself can trap further carriers. A bond is any contact within 0.45 Å of the covalent radii's sum that no third atom bridges at over 80°. Formation energies have the Fermi level at the method's own valence edge, and exchange atoms with bcc Fe. They leave out what the glass itself gained, where undoing the defect shows a gain. If the Fe held all the change, its formal valence would be the charge. An atom's spin or share is that in its Voronoi cell.", "charges_tried": ["+2", "+1", "0"], "charges_left_out_as_too_large_for_the_cell": ["+4", "+3"], "site": "2 of 6", "place_angstrom": [7.6, 8.26, 1.32], "the_host_cells_atoms_by_number_of_bonds_in_r2scan": {"N": {"3": 44}, "O": {"2": 21, "3": 1}, "Si": {"4": 43, "5": 1}}, "structure_before_relaxing_made_from_the_r2scan_host": {"lattice_angstrom": [[11.263, -0.016, 0.034], [-0.017, 10.903, 0.056], [0.034, 0.056, 10.665]], "positions_angstrom": {"N1": [6.02, 0.72, 3.54], "N2": [8.65, 7.94, 7.77], "N3": [4.71, 7.51, 4.01], "N4": [7.74, 3.04, 8.18], "N5": [6.32, 3.41, 5.76], "N6": [2.37, 7.29, 5.45], "N7": [6.5, 10.7, 0.97], "N8": [9.62, 5.68, 1.91], "N9": [10.69, 3.6, 8.2], "N10": [6.73, 6.62, 5.93], "N11": [1.25, 10.53, 1.09], "N12": [2.36, 8.03, 0.31], "N13": [1.79, 3.39, 8.07], "N14": [4.74, 6.95, 9.86], "N15": [2.64, 7.97, 8.29], "N16": [6.69, 5.69, 8.48], "N17": [4.61, 8.49, 6.54], "N18": [7.08, 6.24, 0.83], "N19": [3.99, 10.61, 2.2], "N20": [11.16, 1.14, 9.6], "N21": [6.16, 3.87, 10.51], "N22": [10.05, 3.63, 3.53], "N23": [0.13, 8.1, 6.72], "N24": [7.45, 0.67, 6.04], "N25": [9.88, 1.01, 4.5], "N26": [3.45, 3.3, 0.99], "N27": [0.91, 2.76, 0.24], "N28": [10.05, 10.53, 7.37], "N29": [9.3, 9.41, 5.38], "N30": [0.41, 9.38, 9.29], "N31": [7.08, 8.58, 10.02], "N32": [9.05, 10.04, 9.87], "N33": [0.37, 3.45, 5.36], "N34": [3.88, 5.75, 7.33], "N35": [4.93, 4.99, 4.56], "N36": [2.87, 6.47, 2.73], "N37": [0.07, 6.18, 4.13], "N38": [4.34, 9.75, 10.13], "N39": [4.14, 2.52, 3.79], "N40": [4.3, 4.11, 8.98], "N41": [4.5, 10.82, 5.25], "N42": [9.05, 2.83, 6.14], "N43": [6.81, 9.15, 4.66], "N44": [0.33, 7.7, 1.61], "O45": [0.87, 5.58, 6.73], "O46": [2.13, 9.99, 6.81], "O47": [8.67, 4.71, 10.08], "O48": [5.34, 8.25, 1.4], "O49": [2.15, 9.01, 3.32], "O50": [10.62, 1.09, 1.84], "O51": [9.45, 7.24, 10.31], "O52": [1.65, 5.37, 0.57], "O53": [4.24, 11.06, 7.78], "O54": [6.55, 0.19, 8.98], "O55": [9.15, 7.69, 3.39], "O56": [7.66, 3.94, 2.01], "O57": [3.64, 3.22, 6.32], "O58": [5.13, 4.85, 2.14], "O59": [8.9, 5.35, 7.1], "O60": [8.79, 10.11, 2.89], "O61": [8.21, 1.54, 2.19], "O62": [2.38, 0.68, 3.57], "O63": [4.5, 1.57, 9.88], "O64": [5.68, 2.27, 1.63], "O65": [7.86, 5.13, 4.17], "O66": [1.39, 3.97, 2.74], "Si67": [9.17, 3.78, 7.54], "Si68": [4.98, 9.83, 1.1], "Si69": [5.76, 7.96, 5.31], "Si70": [3.78, 10.08, 6.59], "Si71": [7.27, 4.25, 9.29], "Si72": [7.35, 10.28, 10.2], "Si73": [10.47, 6.95, 2.75], "Si74": [2.31, 10.43, 2.49], "Si75": [4.16, 0.69, 3.67], "Si76": [7.44, 2.35, 6.53], "Si77": [3.55, 8.22, 9.74], "Si78": [7.74, 6.49, 7.34], "Si79": [1.84, 6.79, 1.35], "Si80": [8.65, 8.37, 9.45], "Si81": [8.77, 5.95, 0.44], "Si82": [2.97, 7.76, 3.92], "Si83": [6.52, 4.7, 1.21], "Si84": [4.6, 3.12, 10.29], "Si85": [6.26, 10.78, 5.0], "Si86": [4.7, 3.4, 5.12], "Si87": [1.82, 3.86, 1.15], "Si88": [3.39, 7.29, 6.86], "Si89": [8.44, 8.99, 4.02], "Si90": [8.8, 4.58, 2.96], "Si91": [10.44, 10.63, 9.03], "Si92": [3.3, 4.08, 7.65], "Si93": [0.54, 2.77, 9.19], "Si94": [6.69, 1.04, 2.08], "Si95": [9.17, 0.13, 5.87], "Si96": [4.92, 0.19, 9.16], "Si97": [4.42, 5.98, 3.3], "Si98": [4.96, 5.7, 8.7], "Si99": [6.57, 5.06, 5.15], "Si100": [0.39, 1.11, 0.57], "Si101": [9.43, 0.71, 2.86], "Si102": [6.05, 7.44, 0.16], "Si103": [0.29, 4.42, 3.88], "Si104": [0.62, 4.0, 6.96], "Si105": [0.92, 8.96, 0.34], "Si106": [0.73, 6.83, 5.68], "Si107": [1.29, 8.92, 7.8], "Si108": [9.85, 8.82, 6.84], "Si109": [4.48, 3.11, 2.29], "Si110": [10.15, 2.64, 4.91], "Fe111": [7.6, 8.26, 1.32]}}, "gap_in_hse06_ev": 4.63, "gap_in_r2scan_ev": 3.67, "levels": [{"charges": "+2/+1", "above_valence_edge_in_hse06_ev": 1.39, "below_conduction_edge_in_hse06_ev": 3.24, "above_valence_edge_in_r2scan_ev": 0.7}, {"charges": "+1/0", "above_valence_edge_in_hse06_ev": 2.53, "below_conduction_edge_in_hse06_ev": 2.09, "above_valence_edge_in_r2scan_ev": 1.91}], "vertical_levels": [{"from_charge": "+2", "to_charge": "+1", "above_valence_edge_in_hse06_ev": 3.04, "below_conduction_edge_in_hse06_ev": 1.59}, {"from_charge": "+1", "to_charge": "+2", "above_valence_edge_in_hse06_ev": -0.19, "below_conduction_edge_in_hse06_ev": 4.82, "notes_on_hse06": ["Here it lies within the valence band."]}, {"from_charge": "+1", "to_charge": "0", "above_valence_edge_in_hse06_ev": 3.74, "below_conduction_edge_in_hse06_ev": 0.89}, {"from_charge": "0", "to_charge": "+1", "above_valence_edge_in_hse06_ev": 1.17, "below_conduction_edge_in_hse06_ev": 3.46}], "u_by_charge_in_hse06_ev": {"+1": 1.14}, "states_in_hse06": [{"charge": "+2", "unpaired_electrons": 2, "carriers": "on or beside the defect", "lowest_of_the_charges_tried_at_fermi_levels": "below 1.39 eV", "formation_energy_in_r2scan_ev": 0.15, "correction_included_in_hse06_ev": 1.48, "bonds_of_the_added_Fe": "N at 1.97, N at 2.01, N at 2.06, N at 2.08, O at 2.23 Å", "atoms_with_most_spin": [{"atom": "Fe111", "spin": 1.95}], "other_minima": [{"uncorrected_energy_over_this_in_hse06_ev": 0.25, "unpaired_electrons": 4}], "unpaired_electrons_tried_in_either_method": [0, 2, 4], "starts": {"HSE06": 2, "r²SCAN": 20}, "largest_force_ev_per_angstrom": 0.02, "relaxed_positions_of_atoms_that_moved_over_0.15_angstrom": {"N1": [5.97, 0.4, 3.41], "N7": [6.46, 10.75, 0.84], "Si68": [4.94, 9.88, 0.9], "Fe111": [5.37, 9.39, 3.28]}}, {"charge": "+1", "unpaired_electrons": 3, "carriers": "on or beside the defect", "lowest_of_the_charges_tried_at_fermi_levels": "above 1.39 eV and below 2.53 eV", "formation_energy_in_r2scan_ev": 0.84, "correction_included_in_hse06_ev": 0.47, "bonds_of_the_added_Fe": "O at 2.01, N at 2.04, N at 2.27, Si at 2.36, N at 2.47 Å", "atoms_with_most_spin": [{"atom": "Fe111", "spin": 3.13}, {"atom": "Si97", "spin": -0.17, "from_the_added_atom_angstrom": 2.4, "bonds": "N at 1.69, N at 1.74, O at 1.79, N at 1.80, Fe at 2.36 Å"}], "other_minima": [{"uncorrected_energy_over_this_in_hse06_ev": 0.21, "unpaired_electrons": 3}], "unpaired_electrons_tried_in_either_method": [1, 3, 5], "starts": {"HSE06": 2, "r²SCAN": 15}, "largest_force_ev_per_angstrom": 0.01, "relaxed_positions_of_atoms_that_moved_over_0.15_angstrom": {"N18": [7.0, 6.31, 0.98], "O58": [5.09, 4.69, 2.14], "Fe111": [6.33, 7.47, 2.81]}}, {"charge": "0", "unpaired_electrons": 4, "carriers": "on or beside the defect", "lowest_of_the_charges_tried_at_fermi_levels": "above 2.53 eV", "formation_energy_in_r2scan_ev": 2.75, "bonds_of_the_added_Fe": "N at 2.01, O at 2.21, Si at 2.36, N at 2.45, N at 2.47 Å", "atoms_with_most_spin": [{"atom": "Fe111", "spin": 3.63}, {"atom": "N43", "spin": 0.13, "from_the_added_atom_angstrom": 2.0, "bonds": "Si at 1.62, Si at 1.65, Fe at 2.01 Å"}], "unpaired_electrons_tried_in_either_method": [0, 2, 4], "starts": {"HSE06": 1, "r²SCAN": 20}, "largest_force_ev_per_angstrom": 0.036, "relaxed_positions_of_atoms_that_moved_over_0.15_angstrom": {"N1": [5.99, 0.44, 3.54], "N15": [2.48, 7.89, 8.31], "N17": [4.43, 8.49, 6.67], "N27": [1.06, 2.74, 0.13], "N29": [9.13, 9.48, 5.27], "N37": [0.29, 6.05, 4.04], "N41": [4.35, 10.95, 5.33], "N43": [6.54, 9.24, 5.15], "N44": [0.43, 7.61, 1.51], "O50": [10.76, 1.43, 1.84], "O52": [1.82, 5.34, 0.54], "O55": [9.79, 7.72, 3.68], "O60": [9.75, 10.05, 2.69], "O61": [8.28, 1.3, 2.28], "O64": [5.83, 2.26, 1.74], "Si69": [5.64, 7.96, 5.56], "Si73": [10.7, 6.86, 2.73], "Si85": [6.14, 10.84, 5.2], "Si89": [8.82, 9.02, 3.62], "Si101": [9.7, 0.73, 2.83], "Si108": [9.76, 8.85, 6.7], "Fe111": [6.51, 8.98, 3.16]}}]}